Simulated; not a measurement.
{"subject": "A step of wet etching: the B–N bond of B(OH)₂–NHBH₂, attacked in water by OH⁻, with 3 further water molecules", "context": "The cluster is a free molecule that stands for one site of boron nitride, with no lattice to hold it. The etchant is met in TMAH, KOH and ammonia baths. Clusters and etchants are crossed systematically, so this needn't be a workable etch, and one step's rate isn't a film's etch rate.", "cluster_smiles": "B[NH:2][B:1](O)O", "etchant_smiles": "[OH-:3]", "numbered_atoms": "1 is the centre, 2 leaves it, and 3 or an atom like it attacks. Protons on N, O, S and halogens are free to move, so the names are of the starting forms.", "total_charge": -1, "method": {"search": "A learned potential (OrbMol-v2), with a correction for the solvent that we fitted to DFT, searched at random for the complexes, intermediates and saddles, with protons passing directly or by way of the other molecules. It kept only paths on which the named etchant breaks the named bond, though a water may bind the centre too, and which leave the cluster's other bonds whole. So an attack by another of the molecules, on another bond or on a capping group may be faster. Most of that search ran on a quicker network that we taught to copy the potential, which then refined the lowest. All structures are closed shells, so no path by way of radicals, or of the solid's own electrons and holes, was searched.", "structures_and_vibrations": "B3LYP-D4 in PySCF, in a C-PCM continuum of water with SMD's radii (but at least 2 Å for metals), then converged the lowest candidates, followed each saddle downhill to both its ends by relaxations in short steps, and gave the vibrations, by differences of its forces. Its basis is def2-SVP on H to F, and def2-TZVP on heavier atoms without the main groups' f functions, with diffuse functions on N, chalcogens and halogens. Every structure, vibration and energy here is from DFT or beyond. ", "energies": "Final energies are single points by PySCF, in the def2-TZVPD basis with density fitting, in SMD's continuum of water at 25 °C, with SMD18's radii for Br and I and at least 2 Å for each metal. Elements past Kr have def2's scalar-relativistic core potentials, and there is no other relativity, no spin–orbit coupling and no counterpoise correction. The second continuum is C-PCM, with 1.2 times the van der Waals radii (1.32 Å for H, and at least 2.4 Å for metals) and no surface tensions. The values in a vacuum are on the same structures. There most ions with two or more negative charges don't bind their last electrons, which only the basis holds in. CCSD(T) is a composite estimate of its basis limit in a vacuum, with ωB97M-V's solvation energy added: Hartree–Fock in quadruple zeta, MP2's correlation extrapolated from triple and quadruple zeta (both by PySCF), and Psi4's DLPNO-CCSD(T) less its local MP2 in triple zeta, with its normal cut-offs, but for a tight one on pairs and looser ones on triples. The bases are jun-cc-pV(n+d)Z for H, B to F and Al to Cl, cc-pwCVnZ for the d block, and aug-cc-pwCVnZ less its highest diffuse shell for the heavier p block, with core potentials from Cu on. The d block's outer cores and the heavier p block's d shells are correlated, and other cores are frozen. On 14 small reactions of ours, the local approximation was 0.014 eV (0.6% of their mean size) from canonical CCSD(T) on average, and at most 0.04 eV (3%), and bound every complex a little too weakly.", "charges_and_bond_orders": "Charges, Wiberg's bond orders (both in intrinsic atomic orbitals) and frontier levels are ωB97M-V's in SMD. Atoms are numbered by their lines in that point's own structure, and angles are in degrees.", "free_energies": "A free energy adds to each method's energy the zero-point and thermal terms of a rigid rotor and harmonic oscillator, with Grimme's free-rotor entropy for soft modes, at 1 mol/L. Each state is the lowest arrangement that was found for it, with no symmetry number or entropy of conformers, so values are for one bond. Changes of conformer and of hydrogen bonds, the moves of protons away from an intermediate's centre or within the reactants' and products' complexes, and a metal's uptake of water are all taken to be fast.", "barriers_and_rates": "The barrier is the largest rise in free energy along the path, from the separate reactants, their complex, or any intermediate that is reached before that rise's top. B3LYP-D4, with estimated thermal terms, judges which minima off the path are so reached. But where such a minimum seemed deep enough to raise the barrier, and its way in lay within about 30 kJ/mol of that top, ωB97M-V at 25 °C settles it for all methods. Every method's barrier is along the path that is lowest by ωB97M-V, which needn't be its own lowest. Rates are Eyring's, with no tunnelling or recrossing. The continuum is that of pure water at 25 °C at every temperature, which is a rough stand-in for a hot or concentrated bath, and its own entropy is counted in the energy. Bringing molecules together costs a gas's entropy here, so a barrier from the separate reactants probably grows too fast with temperature, by roughly 15 kJ/mol in 100 K, and these rates give no reliable activation energy."}, "known_errors": "These calculations missed their check against measurements, in every method. On 31 measured rates of molecules in water, ωB97M-V's barriers are 13 kJ/mol (17%) off on average, which is over a hundredfold in rate. It orders 49 of 53 clearly different pairs of molecules' rates rightly, but its differences are about as far off as the measured ones are large. Against 19 etch rates of Si, Ge and their compounds, each taken as one site's barrier, it's 27 kJ/mol (30%) off, and orders only 16 of 21 clear pairs rightly, so it doesn't predict selectivities. Its 22 activation energies are 30 kJ/mol (51%) too low on average. No molecule tested an oxidation, fluoride's attack on Si, or any bond of Si or Ge but Si–O, and nothing tested HfO₂, ZrO₂, a low-k film or any III–V compound but AlN. Water's own path also runs in such a bath, so a barrier above water's doesn't mean that this etchant slows the step. In our own tests, three new searches in place of the one, with an earlier and less thorough way of following them up, moved 102 barriers by 4 kJ/mol (6%) on average, 13 of them by over 10, and by at most 26. Converging and vibrating the structures again in a triple-zeta basis on every atom moved 21 smaller cases' barriers by 1.2 kJ/mol (1.4%) on average, and by at most 4. The forces leave out the grid's response. Adding it, on a finer grid, moved 34 structures' free energies by 0.3 kJ/mol on average (0.4% of a typical barrier), and by at most 3.", "separate_reactants": {"about": "The zero of every level is the cluster alone at 1 mol/L, and the etchant together with its waters at 1 mol/L, each in the continuum.", "cluster": {"centre": "B3", "centre's_charge": 0.95, "centre's_neighbours": [{"atoms": "B3–N2", "group": "NH(B), which leaves", "length_ang": 1.45, "bond_order": 0.92, "charge": -0.84, "hydrogen_bonds_accepted": 0}, {"atoms": "B3–O4", "group": "OH", "length_ang": 1.37, "bond_order": 1.01, "charge": -0.74, "hydrogen_bonds_accepted": 0, "angle_from_the_leaving_atom": 123}, {"atoms": "B3–O5", "group": "OH", "length_ang": 1.371, "bond_order": 1.02, "charge": -0.73, "hydrogen_bonds_accepted": 0, "angle_from_the_leaving_atom": 118}], "highest_filled_eV": -11.04, "lowest_empty_eV": 0.712}, "etchant_with_its_waters": {"molecules": "OH⁻ + 3 H₂O", "highest_filled_eV": -9.85}}, "mechanism": "associative: the centre takes a new group, and the bond breaks afterwards", "lowest_path_found": [{"point": "the reactants' complex", "molecules": "B₂H₄NO₂⁻ + 4 H₂O", "free_energy_at_25_C_kJ_per_mol": {"ωB97M-V": 5.6, "PBE0-D3(BJ)": 4.5, "r²SCAN-D4": 0.6, "LC-ωPBE-D3(BJ)": 12.1, "CCSD(T)": 3.8, "ωB97M-V in C-PCM": 0.5}, "energy_without_thermal_terms_by_ωB97M-V_kJ_per_mol": -58.0, "centre": "B3", "centre's_charge": 0.84, "centre's_neighbours": [{"atoms": "B3–N2", "group": "NH(B), which leaves", "length_ang": 1.484, "bond_order": 0.85, "charge": -0.82, "hydrogen_bonds_accepted": 0}, {"atoms": "B3–O4", "group": "OH", "length_ang": 1.395, "bond_order": 0.96, "charge": -0.78, "hydrogen_bonds_accepted": 0, "angle_from_the_leaving_atom": 115}, {"atoms": "B3–O5", "group": "O", "length_ang": 1.333, "bond_order": 1.25, "charge": -0.86, "hydrogen_bonds_accepted": 2, "angle_from_the_leaving_atom": 120}]}, {"point": "saddle 1", "what": "Between the two ends of its descents, B3–O7 forms and H17 moves from O7 to O6.", "unstable_mode_per_cm": "257i", "that_mode_mostly_changes": ["B3–O7"], "free_energy_at_25_C_kJ_per_mol": {"ωB97M-V": 46.3, "PBE0-D3(BJ)": 46.9, "r²SCAN-D4": 40.0, "LC-ωPBE-D3(BJ)": 50.6, "CCSD(T)": 50.6, "ωB97M-V in C-PCM": 44.9}, "energy_without_thermal_terms_by_ωB97M-V_kJ_per_mol": -14.0, "centre": "B3", "centre's_charge": 0.88, "centre's_neighbours": [{"atoms": "B3–N2", "group": "NH(B), which leaves", "length_ang": 1.493, "bond_order": 0.81, "charge": -0.83, "hydrogen_bonds_accepted": 0}, {"atoms": "B3–O4", "group": "OH", "length_ang": 1.394, "bond_order": 0.96, "charge": -0.79, "hydrogen_bonds_accepted": 0, "angle_from_the_leaving_atom": 119}, {"atoms": "B3–O5", "group": "OH", "length_ang": 1.402, "bond_order": 0.94, "charge": -0.76, "hydrogen_bonds_accepted": 0, "angle_from_the_leaving_atom": 118}, {"atoms": "B3–O7", "group": "OH₂", "length_ang": 1.984, "bond_order": 0.29, "charge": -0.74, "hydrogen_bonds_accepted": 0, "angle_from_the_leaving_atom": 100}], "other_changing_bonds": [{"atoms": "O6–H17", "length_ang": 1.487, "bond_order": 0.23}, {"atoms": "O7–H17", "length_ang": 1.047, "bond_order": 0.62}], "other_imaginary_modes_counted_as_real_per_cm": ["8i"]}, {"point": "intermediate 1", "what": "an adduct", "molecules": "B₂H₆NO₃⁻ + 3 H₂O", "free_energy_at_25_C_kJ_per_mol": {"ωB97M-V": -6.3, "PBE0-D3(BJ)": -2.3, "r²SCAN-D4": -4.7, "LC-ωPBE-D3(BJ)": -1.9, "CCSD(T)": -8.8, "ωB97M-V in C-PCM": -12.3}, "energy_without_thermal_terms_by_ωB97M-V_kJ_per_mol": -76.4, "centre": "B3", "centre's_charge": 0.85, "centre's_neighbours": [{"atoms": "B3–N2", "group": "NH(B), which leaves", "length_ang": 1.545, "bond_order": 0.76, "charge": -0.8, "hydrogen_bonds_accepted": 0}, {"atoms": "B3–O4", "group": "OH", "length_ang": 1.488, "bond_order": 0.76, "charge": -0.78, "hydrogen_bonds_accepted": 1, "angle_from_the_leaving_atom": 110}, {"atoms": "B3–O5", "group": "OH", "length_ang": 1.483, "bond_order": 0.77, "charge": -0.77, "hydrogen_bonds_accepted": 1, "angle_from_the_leaving_atom": 111}, {"atoms": "B3–O6", "group": "OH", "length_ang": 1.48, "bond_order": 0.77, "charge": -0.79, "hydrogen_bonds_accepted": 1, "angle_from_the_leaving_atom": 110}]}, {"point": "saddle 2", "what": "Between the two ends of its descents, B3–N2 breaks and H16 moves from O7 to N2.", "unstable_mode_per_cm": "608i", "that_mode_mostly_changes": ["O7–H16", "N2–H16"], "free_energy_at_25_C_kJ_per_mol": {"ωB97M-V": 75.8, "PBE0-D3(BJ)": 73.7, "r²SCAN-D4": 65.5, "LC-ωPBE-D3(BJ)": 75.8, "CCSD(T)": 78.7, "ωB97M-V in C-PCM": 77.8}, "energy_without_thermal_terms_by_ωB97M-V_kJ_per_mol": 17.7, "centre": "B3", "centre's_charge": 0.87, "centre's_neighbours": [{"atoms": "B3–N2", "group": "NH₂(B), which leaves", "length_ang": 1.702, "bond_order": 0.51, "charge": -0.82, "hydrogen_bonds_accepted": 0}, {"atoms": "B3–O4", "group": "OH", "length_ang": 1.443, "bond_order": 0.85, "charge": -0.82, "hydrogen_bonds_accepted": 0, "angle_from_the_leaving_atom": 108}, {"atoms": "B3–O5", "group": "OH", "length_ang": 1.458, "bond_order": 0.82, "charge": -0.81, "hydrogen_bonds_accepted": 0, "angle_from_the_leaving_atom": 108}, {"atoms": "B3–O6", "group": "OH", "length_ang": 1.45, "bond_order": 0.84, "charge": -0.84, "hydrogen_bonds_accepted": 0, "angle_from_the_leaving_atom": 106}], "other_changing_bonds": [{"atoms": "N2–H16", "length_ang": 1.185, "bond_order": 0.51}, {"atoms": "O7–H16", "length_ang": 1.356, "bond_order": 0.32}]}, {"point": "the products' complex", "molecules": "BH₂O₃⁻ + BH₄N + 3 H₂O", "free_energy_at_25_C_kJ_per_mol": {"ωB97M-V": -35.2, "PBE0-D3(BJ)": -33.3, "r²SCAN-D4": -38.7, "LC-ωPBE-D3(BJ)": -30.2, "CCSD(T)": -34.9, "ωB97M-V in C-PCM": -35.2}, "energy_without_thermal_terms_by_ωB97M-V_kJ_per_mol": -93.1, "centre": "B3", "centre's_charge": 0.88, "centre's_neighbours": [{"atoms": "B3–N2", "group": "NH₂(B), which leaves", "length_ang": 3.509, "bond_order": 0, "charge": -0.77, "hydrogen_bonds_accepted": 0}, {"atoms": "B3–O4", "group": "OH", "length_ang": 1.395, "bond_order": 0.95, "charge": -0.79, "hydrogen_bonds_accepted": 0}, {"atoms": "B3–O5", "group": "OH", "length_ang": 1.408, "bond_order": 0.92, "charge": -0.78, "hydrogen_bonds_accepted": 0}, {"atoms": "B3–O6", "group": "O", "length_ang": 1.334, "bond_order": 1.2, "charge": -0.9, "hydrogen_bonds_accepted": 3}], "imaginary_modes_counted_as_real_per_cm": ["14i"]}], "barrier": {"at_25_C_kJ_per_mol": {"ωB97M-V": 82.0, "PBE0-D3(BJ)": 76.0, "r²SCAN-D4": 70.2, "LC-ωPBE-D3(BJ)": 77.6, "CCSD(T)": 87.5, "ωB97M-V in C-PCM": 90.1}, "range_over_the_methods_kJ_per_mol": 19.9, "that_range_as_percent_of_ωB97M-V's_barrier": 24, "by_ωB97M-V_it_runs": "from intermediate 1 to saddle 2", "its_parts_by_ωB97M-V_kJ_per_mol": {"energy_in_a_vacuum": 130.8, "the_continuum": -36.6, "zero_point_energy": -14.6, "thermal_enthalpy": -1.7, "minus_T_times_entropy": 4.2}, "the_same_rise_by_the_structures'_B3LYP-D4_kJ_per_mol": 73.9}, "rates": [{"celsius": 25, "barrier_by_ωB97M-V_kJ_per_mol": 82.0, "log10_of_the_rate_per_second_with_1_mol_per_L_of_etchant": {"ωB97M-V": -1.6, "PBE0-D3(BJ)": -0.5, "r²SCAN-D4": 0.5, "LC-ωPBE-D3(BJ)": -0.8, "CCSD(T)": -2.5, "ωB97M-V in C-PCM": -3.0}, "log10_of_the_dilute_rate_constant_from_the_separate_reactants_by_ωB97M-V_L_per_mol_s": -0.5}, {"celsius": 80, "barrier_by_ωB97M-V_kJ_per_mol": 86.3, "log10_of_the_rate_per_second_with_1_mol_per_L_of_etchant": {"ωB97M-V": 0.1, "PBE0-D3(BJ)": 0.4, "r²SCAN-D4": 1.6, "LC-ωPBE-D3(BJ)": 0.1, "CCSD(T)": -0.3, "ωB97M-V in C-PCM": -0.6}}], "net_reaction": {"about": "That bond's reaction with the neutral reagent, between separate molecules in the continuum with no explicit water, each at 1 mol/L but for water, which is pure. Against eight measured equilibria, ωB97M-V's net reactions are 28 kJ/mol (109%) too favourable for the four in which HF replaces a borate's OH, and 6 (47%) off on average for the rest.", "smiles": "BNB(O)O + O >> BN + OB(O)O", "free_energy_at_25_C_kJ_per_mol": {"ωB97M-V": -46.1, "PBE0-D3(BJ)": -44.9, "r²SCAN-D4": -48.3, "LC-ωPBE-D3(BJ)": -45.9, "CCSD(T)": -44.0, "ωB97M-V in C-PCM": -50.4}, "energy_without_thermal_terms_by_ωB97M-V_kJ_per_mol": -34.2}, "other_saddles_or_held_points": {"about": "These are the structures' own B3LYP-D4 energies, with no thermal terms, above the reactants' complex. None is on the paths above.", "list": [{"between": ["the products' complex", "a side reaction's product"], "is_a_saddle": true, "energy_kJ_per_mol": 77.2, "changing_bonds_ang": ["B–O 2.54", "N–B 1.87"]}, {"between": ["intermediate 1", "a side reaction's product"], "is_a_saddle": true, "energy_kJ_per_mol": 78.5, "changing_bonds_ang": ["B–O 2.81", "N–H 1.16", "O–H 1.40"]}]}, "starts_in_the_search": 7748, "series": ["B(OH)₂ bound to a bridge, in which what changes is the group that leaves", "B(OH)₂–NHBH₂ with each etchant"], "structures_ang": {"the separate cluster": ["B -0.604 -0.347 1.533", "N -0.762 0.022 0.189", "B 0.269 0.190 -0.817", "O 1.601 -0.003 -0.561", "O -0.127 0.558 -2.077", "H 0.505 -0.570 1.964", "H -1.569 -0.442 2.252", "H -1.710 0.199 -0.141", "H 1.787 -0.260 0.355", "H 0.612 0.653 -2.698"], "the reactants' complex": ["B 2.638 -0.825 -2.552", "N 1.827 -0.118 -1.663", "B 0.641 -0.545 -0.881", "O 0.252 -1.871 -1.071", "O 0.025 0.312 -0.067", "O -1.904 -2.657 0.553", "O 0.851 2.610 0.809", "O -2.113 -0.027 1.283", "O -1.158 2.233 2.757", "H 3.572 -0.268 -3.089", "H 2.417 -1.990 -2.794", "H 2.072 0.859 -1.505", "H -0.507 -2.126 -0.501", "H 0.570 1.728 0.392", "H -2.073 -1.756 0.926", "H -1.592 -3.186 1.302", "H 0.608 3.288 0.162", "H -2.844 0.338 0.763", "H -1.271 0.099 0.702", "H -0.440 2.460 2.124", "H -1.571 1.442 2.350"], "saddle 1": ["B -1.063 -0.035 2.176", "N -0.817 0.407 0.881", "B -0.083 1.625 0.428", "O -0.377 2.163 -0.824", "O 0.281 2.580 1.388", "O 1.102 -1.130 -1.500", "O 1.679 0.813 0.016", "O -0.829 0.151 -2.640", "O 0.059 -3.016 0.007", "H -0.671 0.613 3.125", "H -1.667 -1.068 2.367", "H 1.819 -1.421 -2.080", "H -0.627 1.477 -1.488", "H 0.271 2.215 2.285", "H 0.477 -2.298 -0.570", "H 2.038 0.432 0.832", "H 1.501 -0.006 -0.613", "H -0.071 -0.409 -2.241", "H -1.638 -0.356 -2.478", "H -1.153 -0.185 0.123", "H -0.232 -2.552 0.806"], "intermediate 1": ["B -3.289 -0.635 -0.339", "N -2.275 0.298 -0.218", "B -0.752 0.134 -0.017", "O -0.011 0.707 -1.174", "O -0.271 0.937 1.133", "O -0.420 -1.292 0.201", "O 2.347 1.263 1.725", "O 2.715 0.628 -0.985", "O 2.114 -2.109 -0.473", "H -3.043 -1.825 -0.272", "H -4.440 -0.290 -0.517", "H -2.551 1.278 -0.297", "H -0.309 0.290 -1.994", "H -0.720 0.652 1.941", "H -1.141 -1.867 -0.092", "H 2.457 2.198 1.953", "H 1.376 1.157 1.530", "H 1.736 0.680 -1.134", "H 2.795 0.905 -0.046", "H 2.499 -1.234 -0.694", "H 1.184 -1.875 -0.231"], "saddle 2": ["B 0.692 2.380 0.129", "N 0.838 0.982 0.426", "B -0.377 0.353 1.438", "O -1.634 0.406 0.732", "O -0.500 1.233 2.594", "O 0.092 -0.956 1.850", "O 0.677 -0.535 -1.604", "O 0.717 -2.782 -0.269", "O -1.885 -0.942 -1.821", "H 1.557 3.173 0.416", "H -0.313 2.754 -0.426", "H 1.738 0.767 0.862", "H -1.670 -0.130 -0.083", "H 0.267 1.146 3.175", "H 0.231 -1.584 1.113", "H 0.766 0.312 -0.548", "H 1.311 -0.291 -2.293", "H -0.055 -3.285 -0.567", "H 0.751 -1.974 -0.871", "H -0.896 -0.759 -1.880", "H -2.305 -0.268 -2.376"], "the products' complex": ["B -2.286 1.290 -1.073", "N -1.340 0.279 -1.023", "B 0.548 -0.601 1.801", "O 0.292 -1.960 1.610", "O 0.246 -0.198 3.116", "O 1.010 0.235 0.870", "O 0.690 -2.820 -1.027", "O 0.450 2.808 1.050", "O 2.100 -0.526 -1.356", "H -3.201 1.227 -1.864", "H -2.193 2.235 -0.321", "H -1.373 -0.537 -1.629", "H 0.438 -2.249 0.682", "H 0.430 0.745 3.234", "H -0.542 0.274 -0.380", "H -0.150 -2.751 -1.507", "H 1.202 -2.012 -1.290", "H -0.425 2.872 0.638", "H 0.672 1.828 1.002", "H 1.751 0.060 -2.044", "H 1.680 -0.200 -0.487"]}, "run_times": ["search by a learned potential (OrbMol-v2) plus a model of solvation, 2 runs (11 to 21 atoms): 298 to 1,017 s each on 16 vCPUs (AMD EPYC, Intel Xeon).", "convergence of saddles, with the descents to their ends, by B3LYP-D4 in C-PCM water, in PySCF, 4 runs (21 atoms): 353 to 1,437 s each on 8 vCPUs (AMD EPYC).", "relaxation of the lowest candidates by B3LYP-D4 in C-PCM water, in PySCF, 3 runs (21 atoms): 282 to 582 s each on 8 vCPUs (AMD EPYC).", "vibrations by B3LYP-D4 in C-PCM water, in PySCF, 5 runs (21 atoms): 306 to 399 s each on 16 vCPUs (AMD EPYC).", "search by a learned potential (OrbMol-v2) plus a model of solvation, 4 runs (3 to 10 atoms): 10 to 325 s each on 4 vCPUs (AMD EPYC, Intel Xeon).", "relaxation of the lowest candidates by B3LYP-D4 in C-PCM water, in PySCF, 5 runs (3 to 11 atoms): 17 to 108 s each on 4 vCPUs (AMD EPYC).", "vibrations by B3LYP-D4 in C-PCM water, in PySCF, 5 runs (3 to 11 atoms): 7 to 101 s each on 4 vCPUs (AMD EPYC).", "def2-TZVPD single points in PySCF, in four functionals in SMD water, and in ωB97M-V also in C-PCM and a vacuum, 10 runs (3 to 21 atoms): 18 to 458 s each on 4 vCPUs (AMD EPYC, Intel Xeon)."]}